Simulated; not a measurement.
{"formula": "LuFe4Cm3O12", "space_group": "Pm", "property": "Bader charges", "method": {"name": "r²SCAN+U (U = 2.5 eV on Fe), with Bader's analysis of the density", "program": "our DFT code", "known_error": "In our tests on over 100 crystals, our DFT code's and VASP's mean charges of an element differed by 0.01 e in the median, and by about 0.3 e at most, in perchlorates, where our DFT code's match a calculation with all the electrons."}, "notes": ["A Bader charge is not an oxidation state: in a salt it's usually smaller, and in an alloy it also counts how the atoms share the space.", "Our own script averages the atoms' charges, and gives any maximum of the density on a bond between two like atoms of a non-metal or metalloid to those atoms.", "The values leave out spin–orbit coupling.", "The remaining notes are on the crystal's structure and ground state.", "Nearly all the compounds of Cm from which the hull is built are copies of like elements' compounds, so a missing competing phase is likelier than usual.", "In our tests on oxides, the gap in r²SCAN with a U missed measured ones by 0.5 eV on average, and was about as often too wide as too narrow.", "With spin–orbit coupling a gap in r²SCAN+U is usually too narrow, so it needn't be nearer the real one than the gap without.", "r²SCAN+U can choose the wrong magnetic order, or give one to a crystal that really has none."], "structure": {"cell": {"a": 5.364, "b": 7.722, "c": 5.619, "beta": 90.13}, "sites": [["Lu", "1a", 0.0025, 0, -0.0044], ["Fe", "2c", 0.0245, 0.2471, 0.4291], ["Fe", "2c", 0.5214, 0.2461, 0.9282], ["Cm", "1a", 0.5378, 0, 0.4882], ["Cm", "1b", 0.038, 0.5, 0.8711], ["Cm", "1b", 0.5062, 0.5, 0.3663], ["O", "1a", 0.1199, 0, 0.382], ["O", "1a", 0.3998, 0, 0.8975], ["O", "1b", 0.6172, 0.5, 0.9528], ["O", "1b", 0.9271, 0.5, 0.4583], ["O", "2c", 0.2244, 0.3001, 0.1307], ["O", "2c", 0.328, 0.2981, 0.6261], ["O", "2c", 0.7287, 0.1943, 0.2203], ["O", "2c", 0.831, 0.1893, 0.7351]], "relaxed_in": "r²SCAN+U (U = 2.5 eV on Fe)", "starting_structure": "a guess, made by putting other elements into another crystal's structure, with its cell estimated from like compounds, by learned potentials and a fit to DFT's volumes"}, "values": {"mean_charges_e": {"Lu": 2.22, "Fe": 1.88, "Cm": 2.12, "O": -1.34}, "mean_basin_volumes_Å3": {"Lu": 11.9, "Fe": 7.4, "Cm": 16.1, "O": 11.9}}, "ground_state": {"method": "r²SCAN+U", "program": "our DFT code", "energy_above_hull_meV_per_atom": 9, "magnetic_order": "ferrimagnetic"}, "run_times": {"this_property": ["Our DFT code, r²SCAN+U single point with Bader charges (20 atoms, 168 k-points, spin-polarised): 3.4 min on 16 vCPUs (Intel Xeon)."]}}